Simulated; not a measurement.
{"formula": "InAlS3", "space_group": "P2_1/m", "property": "orbital make-up of the electronic states", "method": {"name": "r²SCAN+rVV10, with Löwdin's projections of the states", "program": "our DFT code", "known_error": "In our tests on 61 crystals, our DFT code and VASP agreed within 0.05 eV on a centre and 1 point on a share nine times in ten, but another choice of orbitals often changes a share by 10 to 60% of itself, and typically moves a centre by 0.1 eV, or by 0.3 for an early metal's d and 0.7 for a metal's p."}, "notes": ["Our DFT code projects the states on free atoms' orbitals, made orthogonal by Löwdin's method, and our own script averages over energy, so counts and shares are approximate.", "A shell's centre is the mean energy of the middle 80% of its filled states, over all its element's atoms, and its marks are the means around their 10% and 90% points. Its count includes its share of the bonds, so a formally empty shell has one too.", "Energies are from the valence-band top, and states are counted down to −17 eV. A shell may have gaps between its marks, so its centre is a mean and needn't be a level. Weight in a distant band can pull a mark far out, and the centre too.", "The shares of the highest filled and the lowest empty state are means over any states that are degenerate with them. Those within 0.3 eV can differ, since a flatter band nearby can outweigh that state.", "The rest of the states lies in shells that aren't named, such as most elements' outer s, or in no orbital, as between the atoms.", "These states are calculated without spin–orbit coupling, which would split In 5p.", "The remaining notes are on the crystal's structure and ground state.", "The gap in r²SCAN+rVV10 is typically 20 to 30% too narrow, by our tests."], "caution": "The crystal's structure or ground state is in some doubt; see the notes after the results.", "structure": {"cell": {"a": 6.4, "b": 3.654, "c": 9.47, "beta": 97.72}, "sites": [["In", "2e", 0.0138, 0.25, 0.2613], ["Al", "2e", 0.4591, 0.25, 0.8324], ["S", "2e", 0.172, 0.25, 0.6373], ["S", "2e", 0.3902, 0.25, 0.2854], ["S", "2e", 0.717, 0.25, 0.047]], "relaxed_in": "r²SCAN+rVV10", "starting_structure": "a calculated one from the Alexandria database"}, "values": {"filled_shells": {"In 5s": {"electrons_per_atom": 0.9, "centre_eV": -5.99, "lower_mark_eV": -12.7, "upper_mark_eV": -2.8}, "In 5p": {"electrons_per_atom": 1.5, "centre_eV": null, "lower_mark_eV": null, "upper_mark_eV": -1.3}, "Al 3p": {"electrons_per_atom": 1.7, "centre_eV": null, "lower_mark_eV": null, "upper_mark_eV": -1.6}, "S 3p": {"electrons_per_atom": 4.7, "centre_eV": -2.25, "lower_mark_eV": -5.1, "upper_mark_eV": -0.5}}, "shares_within_0.3_eV_of_the_valence_band_top_percent": {"S 3p": 95, "Al 3p": 2, "In 5p": 1, "the rest": 2}, "shares_within_0.3_eV_of_the_conduction_band_bottom_percent": {"S 3p": 30, "In 5s": 25, "In 5p": 10, "Al 3p": 7, "the rest": 27}, "shares_of_the_highest_filled_state_percent": {"S 3p": 94, "Al 3p": 3, "In 5p": 1, "the rest": 2}, "shares_of_the_lowest_empty_state_percent": {"S 3p": 31, "In 5s": 26, "Al 3p": 7, "In 5p": 7, "the rest": 29}}, "ground_state": {"method": "r²SCAN+rVV10", "program": "our DFT code", "energy_above_hull_meV_per_atom": 96, "magnetic_order": "none"}, "notes_on_the_results": {"notes": ["Part of In 5p lies far down, among the s bands, which pull its lower mark down to −12.8 eV, and can pull its centre too, which comes out at −5.53 eV, so neither is given as a value.", "Part of Al 3p lies far down, among the s bands, which pull its lower mark down to −12.9 eV, and can pull its centre too, which comes out at −6.39 eV, so neither is given as a value.", "The remaining notes are on the crystal's structure and ground state.", "Another structure of this formula, one from the Materials Project in space group P6_1, lies 92 meV per atom below the crystal."]}, "run_times": {"this_property": ["Our DFT code, r²SCAN+rVV10 single point with density of states (10 atoms, 84 k-points, 810-point k-mesh for the density of states): 15 s on 16 vCPUs (Intel Xeon)."]}}